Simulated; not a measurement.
{"formula": "Ca2Pt2In3Ge", "space_group": "Cm", "property": "electric field gradients and quadrupole couplings", "method": {"name": "r²SCAN", "program": "dft", "known_error": "These runs use's own PAW data, which differ from the ground state's."}, "notes": ["The gradients are for atoms at rest. Vzz is the tensor's principal value of largest size. A coupling is the size of eQVzz/h, for the isotope's tabulated quadrupole moment Q (Stone, IAEA, INDC(NDS)-0833, 2021). A site's number counts its element's sites in the structure's order.", "Spin–orbit coupling is left out, which can move the gradients at and beside Pt and In. In our tests it moved some heavy elements' by next to nothing, and Bi's in Bi₂Se₃ by over half."], "caution": "Some of these results are doubtful; see the notes after them.", "values": {"sites": {"Ca1": {"Vzz_1e21_V_per_m2": 2.93, "asymmetry": 0.87, "isotope": "43Ca", "quadrupole_coupling_size_MHz": 2.89, "highest_NQR_line_MHz": 0.57}, "Ca2": {"Vzz_1e21_V_per_m2": -2.8, "asymmetry": 0.99, "isotope": "43Ca", "quadrupole_coupling_size_MHz": 2.77, "highest_NQR_line_MHz": 0.531}, "Pt1": {"Vzz_1e21_V_per_m2": -12.8, "asymmetry": 0.83, "Vzz_axis": "along b"}, "Pt2": {"Vzz_1e21_V_per_m2": -4.49, "asymmetry": 0.25, "Vzz_axis": "along b"}, "In1": {"Vzz_1e21_V_per_m2": 7.45, "asymmetry": 0.99, "isotope": "115In", "quadrupole_coupling_size_MHz": 139, "highest_NQR_line_MHz": 21.2}, "In2": {"Vzz_1e21_V_per_m2": 8.57, "asymmetry": 0.07, "isotope": "115In", "quadrupole_coupling_size_MHz": 160, "highest_NQR_line_MHz": 26.7}, "In3": {"Vzz_1e21_V_per_m2": 5.64, "asymmetry": 0.02, "isotope": "115In", "quadrupole_coupling_size_MHz": 105, "highest_NQR_line_MHz": 17.6}, "Ge": {"Vzz_1e21_V_per_m2": 8.07, "asymmetry": 0.53, "isotope": "73Ge", "quadrupole_coupling_size_MHz": 38.2, "highest_NQR_line_MHz": 6.22}}}, "structure": {"cell": {"a": 10.567, "b": 4.403, "c": 7.439, "beta": 91.55}, "sites": [["Ca", "2a", 0, 0, 0], ["Ca", "2a", 0.1474, 0, 0.5253], ["Pt", "2a", 0.2781, 0, 0.9791], ["Pt", "2a", 0.8581, 0, 0.5151], ["In", "2a", 0.4249, 0, 0.2981], ["In", "2a", 0.4446, 0, 0.7012], ["In", "2a", 0.7119, 0, 0.1991], ["Ge", "2a", 0.7216, 0, 0.8049]], "relaxed_in": "r²SCAN", "starting_structure": "a calculated one from the Open Quantum Materials Database"}, "ground_state": {"method": "r²SCAN", "program": "dft", "energy_above_hull_meV_per_atom": 22, "magnetic_order": "none"}, "notes_on_the_results": {"notes": ["By Löwdin's projections in the DFT code, Pt1's d orbitals hold 9.05 electrons, and dxy + dx²−y² − (dxz + dyz)/2 − dz² is +0.05, with z along the axis of Vzz; Pt2's d orbitals hold 9.09 electrons, and dxy + dx²−y² − (dxz + dyz)/2 − dz² is −0.04, with z along the axis of Vzz. These counts move charge from anions to cations, so they compare only between sites with like neighbours, and to about 0.03 electron. A positive imbalance makes Vzz more positive, but uneven p orbitals, which aren't counted, often outweigh it.", "The gradient at Pt1 and Pt2 is what is left of large parts that cancel.", "At Ca1, Ca2, In1, In2, In3 and Ge, a coarser mesh of k-points may change the gradient by up to a quarter, or by 0.04 × 10²¹ V/m² where it is small.", "We haven't compared a gradient at Pt1 and Pt2 with measurement, so the known error doesn't cover it.", "Where the asymmetry is near 1, Vzz's sign and axis say little."]}, "run_times": {"this_property": ["r²SCAN single point with electric field gradients (8 atoms, 2,304 k-points): 67 s on 16 vCPUs (Intel Xeon).", "r²SCAN single point with electric field gradients on a coarser k-mesh as a check (8 atoms, 1,080 k-points): 3.9 min on 4 vCPUs (Intel Xeon).", "r²SCAN single point (8 atoms, 540 k-points): 20 s on 16 vCPUs (AMD EPYC).", "Together these used 39 vCPU-minutes."]}}